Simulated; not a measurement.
{"formula": "NaIn4I5", "space_group": "I4/m", "property": "Bader charges", "method": {"name": "r²SCAN+rVV10, with Bader's analysis of the density", "program": "our DFT code", "known_error": "In our tests on over 100 crystals, our DFT code's and VASP's mean charges of an element differed by 0.01 e in the median, and by about 0.3 e at most, in perchlorates, where our DFT code's match a calculation with all the electrons."}, "notes": ["A Bader charge is not an oxidation state: in a salt it's usually smaller, and in an alloy it also counts how the atoms share the space.", "Our own script averages the atoms' charges, and gives any maximum of the density on a bond between two like atoms of a non-metal or metalloid to those atoms.", "The values leave out spin–orbit coupling.", "The remaining notes are on the crystal's structure and ground state.", "The gap of a halide in r²SCAN+rVV10 is typically 25 to 35% too narrow, by our tests."], "structure": {"cell": {"a": 10.74, "c": 6.798}, "sites": [["Na", "2a", 0, 0, 0], ["In", "8h", 0.1961, 0.4045, 0], ["I", "2b", 0, 0, 0.5], ["I", "8h", 0.1045, 0.7242, 0]], "relaxed_in": "r²SCAN+rVV10", "starting_structure": "a calculated one from the Alexandria database"}, "values": {"mean_charges_e": {"Na": 0.87, "In": 0.63, "I": -0.67}, "mean_basin_volumes_Å3": {"Na": 10.5, "In": 32.3, "I": 50.5}}, "ground_state": {"method": "r²SCAN+rVV10", "program": "our DFT code", "energy_above_hull_meV_per_atom": 55, "magnetic_order": "none"}, "run_times": {"this_property": ["Our DFT code, r²SCAN+rVV10 single point with Bader charges (10 atoms, 96 k-points): 26 s on 4 vCPUs (Intel Xeon)."]}}